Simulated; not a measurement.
{"formula": "Rb2SnTeS2", "space_group": "C2/m", "property": "relaxed structure and formation energy", "method": {"name": "r²SCAN+rVV10", "program": "dft"}, "notes": ["The values with spin–orbit coupling rest on a further run, with no atom moved. All the others leave it out.", "The hull is built from a list of measured and predicted phases of these elements, in the same method. Most of those were relaxed by a learned potential and then loosely by DFT, which in a few left the potential's cell as it was.", "A label such as Rb1 counts that element's sites, in the structure's order.", "The formation energy is relative to bcc Rb, grey Sn, trigonal Te and orthorhombic S₈.", "The gap in r²SCAN+rVV10 is typically 20 to 30% too narrow, by our tests."], "values": {"formation_energy_eV_per_atom": -1.022, "energy_above_hull_meV_per_atom": 5, "cohesive_energy_eV_per_atom": 3.32, "band_gap_eV": 1.96, "gap_is_direct": false, "least_direct_gap_eV": 2.16, "density_g_per_cm3": 3.77, "volume_Å3_per_atom": 35.37, "magnetic_order": "none", "formation_energy_with_spin_orbit_eV_per_atom": -1.02, "band_gap_with_spin_orbit_eV": 1.92, "least_direct_gap_with_spin_orbit_eV": 2.07, "dimensions_of_bonding": 3, "is_polar": false, "nearest_neighbours_Å": {"Sn–S": 2.34, "Sn–Te": 2.68, "Rb–S": 3.2}, "neighbours": {"Rb1": "4 S (1 at 3.20, 1 at 3.48 and 2 at 3.70 Å) and 3 Te (2 at 3.64 and 1 at 3.75 Å) [distorted RbS₄Te₃ pentagonal bipyramid]", "Rb2": "5 S (1 at 3.34, 2 at 3.66 and 2 at 3.67 Å) and 2 Te at 3.64 and 3.77 Å", "Sn": "3 S (1 at 2.34 and 2 at 2.49 Å) and 1 Te at 2.68 Å [SnS₃Te tetrahedron, angles 95 to 123°]", "Te": "1 Sn at 2.68 Å and 5 Rb (3 at 3.64, 1 at 3.75 and 1 at 3.77 Å)", "S1": "2 Sn at 2.49 Å (85° apart) and 4 Rb (2 at 3.67 and 2 at 3.70 Å)", "S2": "1 Sn at 2.34 Å and 5 Rb at 3.20 to 3.66 Å"}, "shortest_distances_of_other_pairs_Å": {"Sn–Sn": 3.38}, "lowest_mixture_of_other_formulas": [{"formula": "Rb2SnS3", "space_group": "P-1", "share_of_atoms": 0.667, "formation_energy_eV_per_atom": -1.118, "structure_is_by_analogy": true}, {"formula": "Rb2SnTe3", "space_group": "Cmce", "share_of_atoms": 0.333, "formation_energy_eV_per_atom": -0.848, "structure_is_by_analogy": true}], "energy_above_that_mixture_meV_per_atom": 5}, "structure": {"cell": {"a": 14.165, "b": 7.183, "c": 10.35, "beta": 126.28}, "sites": [["Rb", "4i", 0.0734, 0, 0.3634], ["Rb", "4i", 0.2732, 0, 0.1436], ["Sn", "4i", 0.377, 0, 0.8097], ["Te", "4i", 0.3973, 0, 0.5682], ["S", "4g", 0, 0.2453, 0], ["S", "4i", 0.1963, 0, 0.7701]], "relaxed_in": "r²SCAN+rVV10", "before_relaxation": {"source": "a calculated one from the Open Quantum Materials Database", "space_group": "P-1", "cell": {"a": 7.36, "b": 8.01, "c": 9.077, "alpha": 76.26, "beta": 71.19, "gamma": 64.68}, "sites": [["Rb", "2i", 0.0857, 0.2237, 0.1282], ["Rb", "2i", 0.2889, 0.5814, 0.3505], ["Sn", "2i", 0.366, 0.0573, 0.6861], ["Te", "2i", 0.3881, 0.7808, 0.9285], ["S", "2i", 0.1697, 0.3731, 0.7244], ["S", "2i", 0.2753, 0.9769, 0.4746]]}}, "notes_on_the_results": {"notes": ["DFT reaches this structure both by itself and after a learned potential has taken the relaxation's first steps. No distortion of lower symmetry was looked for, except any that an order of spins or orbitals brings, so the crystal may be unstable against one.", "The crystal's relaxation began in space group P-1 with 12 atoms in the primitive cell, and ended within 0.03 Å of the higher symmetry of space group C2/m.", "Through its 1 Te and 3 S, Sn shares an edge with 1 Sn. That count leaves out Rb.", "Another structure of this formula, one from OQMD in space group P-1, is level with the crystal, and has nearly the same volume.", "No moments survive from a start with parallel spins.", "The band gap is indirect, from the zone-boundary point k = (1, 0, 0) to Γ. The least direct gap lies at the zone-boundary point k = (1, 0, −0.5). Here k is in the reciprocal axes of the conventional cell."], "on_the_method": {"known_error": "On compounds with a large volume per atom in our tests, it missed measured formation enthalpies by 0.06 eV per atom and volumes by 1.7% on average. Its competing phases and elements may have used any of our builds. Put on one zero, their energies agreed within 0.13 meV per atom in nine of ten, but about one magnetic run in fifty ended in another state."}}, "run_times": {"relaxation_and_ground_state": ["The learned potential PET-MAD, first guess at the structure, which DFT may not use (12 atoms): 20 s on 4 vCPUs (AMD EPYC).", "r²SCAN+rVV10 single point, 2 runs (12 atoms, spin-polarised): 12 s (36 k-points) and 13 s (3×3×3 k-mesh) on 16 vCPUs (Intel Xeon).", "r²SCAN+rVV10 single point (12 atoms, 18 k-points): 11 s on 4 vCPUs (Intel Xeon).", "r²SCAN+rVV10 relaxation, 4 runs (12 atoms): from 7 s (18 k-points, 7 steps) to 18 s (36 k-points, 9 steps) on 16 vCPUs, summing to 50 s.", "r²SCAN+rVV10 single point with band energies, 2 runs (12 atoms, 36 k-points): 6 s (bands at 120 k-points) and 18 s (bands at 51 k-points) on 16 vCPUs.", "r²SCAN+rVV10+SOC single point with band energies (12 atoms, 18 k-points, bands at 13 k-points): 24 s on 16 vCPUs (Intel Xeon).", "Together these used 35 vCPU-minutes."]}}